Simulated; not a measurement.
{"formula": "LaY2Ir", "space_group": "Pnma", "property": "Mössbauer parameters", "of": {"nucleus": "193Ir"}, "method": {"name": "r²SCAN", "program": "dft", "known_error": "These runs use the DFT code's usual PAW data, as the ground state did."}, "notes": ["The hyperfine field rests on the calculated magnetic order, leaves out its orbital and dipolar parts, which can be as large, and isn't given as a value. It has hardly been tested at this nucleus, and may be several times off.", "Spin–orbit coupling is left out, which can move the gradients at and beside Ir. In our tests it moved some heavy elements' by next to nothing, and Bi's in Bi₂Se₃ by over half.", "The gradients are those of the magnetic state, whose order, uneven filling of the orbitals or slight distortion can give a site a gradient or an asymmetry that the structure's symmetry forbids."], "caution": "The crystal's structure or ground state is in some doubt; see the notes after the results.", "structure": {"cell": {"a": 7.296, "b": 9.585, "c": 6.578}, "sites": [["La", "4c", 0.0475, 0.25, 0.136], ["Y", "8d", 0.1671, 0.0667, 0.6726], ["Ir", "4c", 0.3769, 0.25, 0.9421]], "relaxed_in": "r²SCAN", "starting_structure": "a calculated one from the Alexandria database"}, "values": {"sites": {"Ir": {"isomer_shift_mm_per_s": 2.65, "quadrupole_splitting_mm_per_s": 5.34, "Vzz_1e21_V_per_m2": 33.8, "asymmetry": 0.38, "Vzz_axis": "at 12° to its shortest bond (to La)", "contact_hyperfine_field_T": null}}}, "ground_state": {"method": "r²SCAN", "program": "dft", "energy_above_hull_meV_per_atom": null, "magnetic_order": "ferromagnetic", "kind_of_order_is_decided_in_this_method": false}, "notes_on_the_results": {"notes": ["The parameters are for atoms at rest. Velocities are for the γ ray of 73 keV. The splitting has the sign of eQVzz, for the ground level's tabulated quadrupole moment Q of +751 mb (Stone, IAEA, INDC(NDS)-0833, 2021).", "At Ir the calculation gives a contact hyperfine field of +24.6 T, counted as positive along the crystal's net spin moment.", "By Löwdin's projections in the DFT code, Ir's d orbitals hold 8.11 electrons, and dxy + dx²−y² − (dxz + dyz)/2 − dz² is +0.04, with z along the axis of Vzz. These counts move charge from anions to cations, so they compare only between sites with like neighbours, and to about 0.03 electron. A positive imbalance makes Vzz more positive, but uneven p orbitals, which aren't counted, often outweigh it.", "The isomer shift is against Ir metal, from the density at the nucleus by a straight line that is fitted to the measured shifts of 7 sites. So few sites make the known error itself unsure, and five of them are complex ions, which we calculated in salts of our own choice.", "The remaining notes are on the crystal's structure and ground state.", "The magnetic order is undecided, since the lowest states are too close to rank with confidence. DFT often gives a metal weak moments that the real one lacks, so this one's may not be real.", "We don't give the energy above the hull, which is in doubt."]}, "run_times": {"this_property": ["r²SCAN single point with electric field gradients (16 atoms, 420 k-points, spin-polarised): 2.8 min on 16 vCPUs (Intel Xeon).", "r²SCAN single point with electric field gradients on a coarser k-mesh as a check (16 atoms, 200 k-points, spin-polarised): 88 s on 16 vCPUs (Intel Xeon).", "r²SCAN single point, 2 runs (16 atoms, 200 k-points, spin-polarised): 76 s to 1.7 min each on 16 vCPUs (AMD EPYC).", "Together these used 1.9 vCPU-hours."]}}